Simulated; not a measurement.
{"formula": "HfSnSe4", "space_group": "C2/m", "property": "electric field gradients and quadrupole couplings", "method": {"name": "r²SCAN+rVV10", "program": "dft", "known_error": "In our tests on 74 crystals, 83 quadrupole couplings of various elements lay typically 10% from the measured ones, and within 25% four times in five, though small ones can be far off."}, "notes": ["The gradients are for atoms at rest. Vzz is the tensor's principal value of largest size. A coupling is the size of eQVzz/h, for the isotope's tabulated quadrupole moment Q (Stone, IAEA, INDC(NDS)-0833, 2021). A site's number counts its element's sites in the structure's order.", "Spin–orbit coupling is left out, which can move the gradients at and beside Hf and Sn. In our tests it moved some heavy elements' by next to nothing, and Bi's in Bi₂Se₃ by over half."], "caution": "Some of these results are doubtful; see the notes after them.", "values": {"sites": {"Hf": {"Vzz_1e21_V_per_m2": 7.2, "asymmetry": 0.68, "Vzz_axis": "towards a neighbouring Se", "isotope": "177Hf", "quadrupole_coupling_size_MHz": 587, "highest_NQR_line_MHz": 120}, "Sn": {"Vzz_1e21_V_per_m2": 6.03, "asymmetry": 0.19}, "Se1": {"Vzz_1e21_V_per_m2": -19.5, "asymmetry": 0.37}, "Se2": {"Vzz_1e21_V_per_m2": 14.7, "asymmetry": 0.13}}}, "structure": {"cell": {"a": 12.733, "b": 3.778, "c": 6.645, "beta": 98.77}, "sites": [["Hf", "2a", 0, 0, 0], ["Sn", "2d", 0, 0.5, 0.5], ["Se", "4i", 0.1245, 0, 0.3702], ["Se", "4i", 0.3756, 0, 0.1219]], "relaxed_in": "r²SCAN+rVV10", "starting_structure": "a calculated one from the Alexandria database"}, "ground_state": {"method": "r²SCAN+rVV10", "program": "dft", "energy_above_hull_meV_per_atom": 60, "magnetic_order": "none"}, "notes_on_the_results": {"notes": ["At Sn, Se1 and Se2, a coarser mesh of k-points may change the gradient by up to a quarter, or by 0.04 × 10²¹ V/m² where it is small.", "The remaining notes are on the crystal's structure and ground state.", "The ground state's bands, in r²SCAN+rVV10, touch or overlap only slightly, and that functional can close a real gap."]}, "run_times": {"this_property": ["r²SCAN+rVV10 single point with electric field gradients, 2 runs (6 atoms): 25 s (1,250 k-points) and 44 s (2,700 k-points) on 16 vCPUs."]}}